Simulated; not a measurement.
{"formula": "Ga4SbAs3", "space_group": "P-43m", "property": "point defect", "of": {"defect": "O on As's site"}, "method": {"name": "r²SCAN+rVV10 supercell at one k-point, searched from several starting structures in PBEsol, corrected for its size, and set against HSE06's band edges, with the energies of the states that are stable or nearly so from a larger supercell of 96 atoms", "program": "VASP 6.6.1, with our DFT code for the band edges and the permittivity, and pydefect 0.10.1 for the correction", "known_error": "Twenty donors' levels were 0.15 eV from measured ones on average, but the seven deeper than 0.1 eV were 0.4 off and the worst 1.4; formation energies were 0.5 eV off for Schottky and Frenkel pairs, nearly all in halides, and a like calculation of neutral oxygen vacancies was 0.8 eV off; those tests had no larger supercell."}, "notes": ["Charges from +1 to −3 were calculated, in a supercell of 48 atoms whose images lie 10.0 Å apart. There, at one mean-value k-point, away from Γ, VASP relaxed 14 defect structures with PBEsol, and then, with r²SCAN+rVV10, the best at each charge that the defect held. A relaxation stops, often at its first step in the second functional, once it is predicted to gain under 4 meV more in the first or 8 meV in the second, and that gain is counted. One that runs out of steps may have up to 50 meV left. The size correction (after Kumagai and Oba) uses a static permittivity of 13.4, from our DFT code's perturbation theory with r²SCAN. That functional gives this crystal a direct gap of only 0.49 eV, so the permittivity is a rough one, from a coarse k-mesh that avoids the points of high symmetry.", "O₂ is taken as no richer than at 1000 K and 1 bar, and all else is at 0 K.", "Only the nearest neighbours are listed, so longer bonds may be left out.", "The remaining notes are on the crystal's structure and ground state.", "With spin–orbit coupling a gap in r²SCAN+rVV10 is usually too narrow, so it needn't be nearer the real one than the gap without."], "caution": "Some of these results are doubtful; see the notes after them.", "values": {"host_band_gap_eV": 0.83, "stable_charges": [1, -1], "transition_levels": [{"charges": "+1/-1", "above_valence_band_eV": 0.32, "below_conduction_band_eV": 0.51}], "formation_energy_with_fermi_level_at_valence_band_top_eV": {"+1": 1.9, "0": 2.46, "-1": 2.54}, "formation_energy_with_fermi_level_in_mid_gap_eV": 2.13, "growth_for_these_energies": {"favours_the_defect": "most", "chemical_potentials_from_elements_at_0_K_eV": {"O": -3.59, "As": -0.88}, "in_equilibrium_with": ["the phases into which the crystal would decompose, in its place", "solid GaSb from the Materials Project", "solid GaO from our own calculations"]}, "capture_of_a_carrier": {"charge_before": 0, "captures": "hole", "zero_phonon_line_eV": 0.56, "relaxation_energy_eV": 0.65, "mean_phonon_energy_meV": 17, "huang_rhys_factor": 38.0, "classical_barrier_to_nonradiative_capture_eV": 0.0, "emission_peak_if_radiative_eV": null, "emission_width_at_300_K_eV": null}}, "structure": {"cell": {"a": 5.764}, "sites": [["Ga", "4e", 0.2584, 0.2584, 0.2584], ["Sb", "1a", 0, 0, 0], ["As", "3c", 0, 0.5, 0.5]], "relaxed_in": "r²SCAN+rVV10", "starting_structure": "an ordered model of a disordered alloy, made by putting other elements into a structure from the Materials Project or the Crystallography Open Database and relaxing it with the learned potential PET-OMat"}, "ground_state": {"method": "r²SCAN+rVV10", "program": "our DFT code", "energy_above_hull_meV_per_atom": 29, "magnetic_order": "none"}, "notes_on_the_results": {"notes": ["Aligned by the mean electrostatic potential, HSE06's valence-band top lies 0.15 eV below r²SCAN+rVV10's, and its conduction-band bottom 0.24 eV above r²SCAN+rVV10's, whose gap is 0.45 eV with the supercell's settings. These values leave out spin–orbit coupling, which narrows the ground state's gap by 0.14 eV. Unless it is said below, a deep level stays put while those edges move, so its depth changes by that edge's shift.", "With r²SCAN+rVV10, VASP also relaxed the states that are stable or nearly so in a larger supercell, of 96 atoms whose images lie 14.1 Å apart, and corrected them likewise. That changed their energies by −0.02 eV at +1, −0.05 eV at 0 and −0.06 eV at −1. The results include those changes, while the structures, the relaxation that follows a capture and any other state's energy are the first cell's. Counting from the valence-band top, the first cell alone gave (+1/−1) at 0.34 eV.", "The level (+1/−1) takes more than one electron at once (negative U), and there the charge 0 lies 0.24 eV higher.", "At a charge of +1, it has 3 Ga at 2.02 Å, where As had 4 Ga at 2.47 Å (of which 1 Ga is now 3.38 Å away), and lies 0.5 Å off the site. At a charge of −1, it has 3 Ga at 1.91 to 2.18 Å, where As had 4 Ga at 2.47 Å (of which 1 Ga is now 3.08 Å away), and lies 0.8 Å off the site, and one Ga atom has moved 0.9 Å towards the defect's site.", "These energies put the crystal 29 meV per atom above its competing phases of other formulas, which is within the functional's error, so it is taken as level with them, which narrows the chemical potentials' range or fixes them.", "At a charge of 0 the defect can capture a hole from the valence-band top, which frees 0.56 eV. The atoms then move, by 7.1 amu^½ Å in mass-weighted distance, and give 0.65 eV to phonons, which is more than that, so it gives off no light. By the forces that set off that motion, the phonons' mean energy is 17 meV, and so the Huang–Rhys factor is 38. The two states' parabolas cross 0.00 eV up, which is the classical barrier to capture without light. Any error in HSE06's gap passes into these energies. This capture is at the level (+1/0), 0.56 eV above the valence-band top and 0.27 eV below the conduction-band bottom. That isn't among the levels above, since the state at a charge of 0 misses being stable by 0.24 eV where it comes nearest. In that state, with one unpaired electron and 39% of the atoms' spin on one Ga and one O, it has 3 Ga at 1.97 to 2.12 Å, where As had 4 Ga at 2.47 Å (of which 1 Ga is now 2.94 Å away), and lies 0.6 Å off the site. Stiff modes rule the phonons' mean energy, so the Huang–Rhys factor is a lower bound. In our tests in GaN, this method's emission peaks were 0.15 to 0.9 eV too low.", "With the Fermi level at the valence-band top, the formation energy is 4.42 eV at a charge of −2 and 6.26 eV at −3. By these runs those charges are never stable, and in a larger cell the defect may not keep them.", "The remaining notes are on the crystal's structure and ground state.", "In r²SCAN+rVV10, a gap as narrow as this crystal's is often half the real one, or less."]}, "run_times": {"this_property": ["Our DFT code, r²SCAN single point, 2 runs (8 atoms): 6 s (54 k-points) and 8 s (256 k-points) on 4 vCPUs (AMD EPYC).", "Our DFT code, r²SCAN single point with band energies, 3 runs (8 atoms): from 4 s (5×5×5 k-mesh, bands at 4 k-points) to 14 s (128 k-points, bands at 48 k-points) on 4 vCPUs (AMD EPYC), summing to 25 s.", "Our DFT code, HSE06 single point with band energies (8 atoms, 5×5×5 k-mesh, bands at 1 k-point): 26 s on 16 vCPUs (AMD EPYC).", "Our DFT code, r²SCAN DFPT permittivity and Born charges with their ground state (8 atoms, 54 k-points): 3.7 min on 4 vCPUs (Intel Xeon Platinum 8259CL).", "Our DFT code, r²SCAN DFPT Γ-point phonons with their ground state (8 atoms, 54 k-points): 6.3 min on 4 vCPUs (AMD EPYC 9R45).", "pydefect, finite-size charge corrections, 19 runs: 1 to 3 s each on 4 vCPUs (AMD EPYC), summing to 44 s.", "Its runs, timed or not, include those on the perfect crystal, and any on an element, but not those behind its hull of competing phases."]}}